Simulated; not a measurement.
{"formula": "RbH2PO2", "space_group": "Pnma", "property": "surface energy and band edges", "of": {"face": "(2 1 0)", "termination": "H, with O at 0.26 Å beneath it as cut"}, "method": {"name": "r²SCAN on a slab, with HSE06 for the band edges that are marked so", "program": "dft", "known_error": "In our tests on ten faces, ionisation energies were on average 0.4 eV off in HSE06 and 0.8 in r²SCAN, and up to 1.1 and 1.7 too low (MgO), and seven faces' affinities 0.3 and 0.4 eV off on average, and up to 0.9 and 1.2; the surface energy is untested."}, "notes": ["The slab is bare and stoichiometric. A learned potential (PET-OMat) chose its cut and starting positions, from which r²SCAN relaxed it, with its middle held. A reconstruction may have been missed.", "The remaining notes are on the crystal's structure and ground state.", "The gap in r²SCAN is typically 20 to 30% too narrow, by our tests."], "caution": "Some of these results are doubtful; see the notes after them.", "structure": {"cell": {"a": 7.887, "b": 6.444, "c": 7.528}, "sites": [["Rb", "4c", 0.1293, 0.25, 0.1394], ["H", "4c", -0.0177, 0.25, 0.5547], ["H", "4c", 0.2613, 0.25, 0.5509], ["P", "4c", 0.1232, 0.25, 0.6725], ["O", "8d", 0.1251, 0.0492, 0.7746]], "relaxed_in": "r²SCAN", "starting_structure": "a measured one from the Crystallography Open Database", "slab": {"atoms": 144, "thickness_A": 20.2, "surface_cell": {"a": 7.53, "b": 15.11, "gamma": 90.0}}}, "values": {"surface_energy_J_per_m2": 0.13, "ionisation_energy_eV": 6.38, "electron_affinity_eV": 0.6, "ionisation_energy_hse06_eV": 7.08, "electron_affinity_hse06_eV": 0.3, "tensile_surface_stress_averaged_over_directions_N_per_m": -0.1, "outer_atoms_move_out_from_slab_middle_A": {"H": 0.06}}, "ground_state": {"method": "r²SCAN", "program": "dft", "energy_above_hull_meV_per_atom": 37, "magnetic_order": "none"}, "notes_on_the_results": {"notes": ["The face is weakly bound and r²SCAN lacks long-range dispersion forces, so its surface energy may be too low.", "The cut breaks 7.0 Rb–H (3.14 to 3.24 Å) and 7.0 Rb–O (2.86 to 2.92 Å) bonds per nm², besides 3.5 Rb–H (3.40 Å) contacts, for the two new faces together."]}, "run_times": {"this_property": ["The learned potential PET-OMat, first guess at the structure, which DFT may not use (24 atoms): 10 s on 4 vCPUs (AMD EPYC).", "The learned potential PET-OMat, screening and relaxations of candidate slabs, 3 runs (at most 128 atoms): from 3.3 min (1 face) to 13 min (13 faces) on 16 vCPUs (AMD EPYC), summing to 20 min.", "r²SCAN relaxation in a fixed cell, 8 runs (cell with vacuum): from 13 s (48 atoms, 9 k-points, 7 steps) to 69 s (144 atoms, 6 k-points, 4 steps) on 16 vCPUs (AMD EPYC), summing to 4.4 min.", "r²SCAN single point, 9 runs (cell with vacuum): from 12 s (48 atoms, 12 k-points) to 62 s (96 atoms, 6 k-points) on 16 vCPUs (AMD EPYC), summing to 3.9 min.", "r²SCAN single point, 6 runs: from 8 s (24 atoms, 48 k-points) to 43 s (48 atoms, 4 k-points, cell with vacuum) on 4 vCPUs (AMD EPYC), summing to 2.5 min.", "r²SCAN single point with band energies, 4 runs (cell with vacuum): from 23 s (72 atoms, 12 k-points, bands at 16 k-points) to 2.1 min (144 atoms, 6 k-points, bands at 14 k-points) on 16 vCPUs (AMD EPYC), summing to 4.3 min.", "r²SCAN single point with band energies, 2 runs (24 atoms, bands at 1 k-point): 10 s (3×3×3 k-mesh) and 13 s (24 k-points) on 4 vCPUs (AMD EPYC).", "HSE06 single point with band energies (24 atoms, 3×3×3 k-mesh, bands at 5 k-points): 18 s on 16 vCPUs (AMD EPYC).", "HSE06 single point, 4 runs (cell with vacuum): from 25 s (48 atoms, 4 k-points) to 71 s (96 atoms, 2 k-points) on 16 vCPUs (AMD EPYC), summing to 2.5 min.", "Together these used 9.6 vCPU-hours.", "These runs were for 4 cuts of its faces together."]}}